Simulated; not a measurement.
{"formula": "Sr5MgZn2", "space_group": "I4/mcm", "property": "orbital make-up of the electronic states", "method": {"name": "r²SCAN, with Löwdin's projections of the states", "program": "our DFT code", "known_error": "In our tests on 61 crystals, our DFT code and VASP agreed within 0.05 eV on a centre and 1 point on a share nine times in ten, but another choice of orbitals often changes a share by 10 to 60% of itself, and typically moves a centre by 0.1 eV, or by 0.3 for an early metal's d and 0.7 for a metal's p."}, "notes": ["Our DFT code projects the states on free atoms' orbitals, made orthogonal by Löwdin's method, and our own script averages over energy, so counts and shares are approximate."], "caution": "Some of these results are doubtful; see the notes after them.", "structure": {"cell": {"a": 8.718, "c": 16.266}, "sites": [["Sr", "4c", 0, 0, 0], ["Sr", "16l", 0.1688, 0.6688, 0.14], ["Mg", "4a", 0, 0, 0.25], ["Zn", "8h", 0.3908, 0.8908, 0]], "relaxed_in": "r²SCAN", "starting_structure": "a calculated one from the Alexandria database"}, "values": {"filled_shells": null, "shares_at_the_fermi_level_percent": null}, "ground_state": {"method": "r²SCAN", "program": "our DFT code", "energy_above_hull_meV_per_atom": 17, "magnetic_order": "ferromagnetic", "kind_of_order_is_decided_in_this_method": false}, "notes_on_the_results": {"notes": ["A run for this analysis departs from the ground state's: a moment differs by 0.19 μB. So one of the two isn't converged, or they are in different states. For that reason its figures, which follow, don't count as the crystal's values. Filled states per atom, of the shells that this analysis covers, with their centre, and in brackets their mean energies around the 10% and the 90% mark: Zn 3d, 10.0 electrons at −7.30 eV (−7.45 to −7.12). Energies are from the Fermi level, and states are counted down to −17 eV. A shell may have gaps between its marks, and a little weight in a distant band can pull either one far out.", "A run for this analysis departs from the ground state's: a moment differs by 0.19 μB. So one of the two isn't converged, or they are in different states. For that reason its figures, which follow, don't count as the crystal's values. States at the Fermi level, per eV and per atom of each element: Sr 4d 1.104 and Zn 3d 0.005. So the states there are 65% Sr 4d and 35% in other orbitals. The d shell of Sr is wide enough to take in part of its neighbours' states, so its share can be too high. All the states, of both spins, per eV and atom: 1.069 at the Fermi level. Below it they average 0.920 over 0.3 eV and 0.653 over 1.5 eV, and above it 1.348 and 1.073. Within 1.5 eV of the Fermi level, and averaged over about 0.1 eV, that density is highest (1.67) at +1.45 eV. It is lowest (0.44) at −1.10 eV.", "The remaining notes are on the crystal's structure and ground state.", "The magnetic order is undecided, since a rougher run with opposed spins, which are slight within the atomic spheres, ended near or below parallel spins and wasn't followed up. DFT often gives a metal weak moments that the real one lacks, so this one's may not be real."]}, "run_times": {"this_property": ["Our DFT code, r²SCAN single point with density of states, 8 runs (16 atoms, 9×9×9 k-mesh for the density of states, spin-polarised): from 2.1 min (5×5×5 k-mesh) to 5.5 min (7×7×7 k-mesh) on 16 vCPUs (AMD EPYC), summing to 31 min.", "Of these, the runs added for the analysis of the shells (methods run: r²SCAN) used 4.1 vCPU-hours.", "Of these, the runs added for the analysis of the Fermi level (methods run: r²SCAN) used 4.1 vCPU-hours.", "A calculation may also rest on runs that weren't added for it."]}}